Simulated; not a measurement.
{"formula": "Zn2Si2As3P", "space_group": "C2", "property": "point defect", "of": {"defect": "Al on Si's site"}, "method": {"name": "r²SCAN supercell at one k-point, searched from several starting structures in PBEsol, corrected for its size, and set against HSE06's band edges", "program": "VASP 6.6.1, with our DFT code for the band edges and the permittivity, and pydefect 0.10.1 for the correction", "known_error": "Twenty-four acceptors' levels were 0.26 eV from measured ones on average, and mostly too deep; formation energies were 0.5 eV off for Schottky and Frenkel pairs, nearly all in halides, and a like calculation of neutral oxygen vacancies was 0.8 eV off."}, "notes": ["Charges from +1 to −1 were calculated, in a supercell of 48 atoms whose images lie 10.3 Å apart. There, at one mean-value k-point, away from Γ, VASP relaxed six defect structures with PBEsol, and then, with r²SCAN, the best at each charge that the defect held. A relaxation stops, often at its first step in the second functional, once it is predicted to gain under 4 meV more in the first or 8 meV in the second, and that gain is counted. One that runs out of steps may have up to 50 meV left. The size correction (after Kumagai and Oba) uses a static permittivity of 12.2 to 12.3 by axis.", "Only the nearest neighbours are listed, so longer bonds may be left out.", "The remaining notes are on the crystal's structure and ground state.", "The gap in r²SCAN is typically 20 to 30% too narrow, by our tests."], "structure": {"cell": {"a": 12.112, "b": 5.557, "c": 5.537, "beta": 116.85}, "sites": [["Zn", "4c", 0.1212, 0, 0.8621], ["Si", "4c", 0.1232, 0.514, 0.3786], ["As", "2a", 0, 0.2726, 0], ["As", "4c", 0.2499, 0.7599, 0.2611], ["P", "2b", 0, 0.74, 0.5]], "relaxed_in": "r²SCAN", "starting_structure": "a calculated one from the Materials Project"}, "values": {"host_band_gap_eV": 1.79, "stable_charges": [0, -1], "transition_levels": [{"charges": "0/-1", "above_valence_band_eV": 0.03, "below_conduction_band_eV": 1.76, "kind": "shallow acceptor"}], "formation_energy_with_fermi_level_at_valence_band_top_eV": {"0": 0.73, "-1": 0.76}, "formation_energy_with_fermi_level_in_mid_gap_eV": -0.14, "growth_for_these_energies": {"favours_the_defect": "most", "chemical_potentials_from_elements_at_0_K_eV": {"Al": -1.02, "Si": -0.45}, "in_equilibrium_with": ["solid ZnSiP₂ from the Materials Project", "solid AlAs from the Materials Project", "solid Zn₃As₂ from the Materials Project", "solid ZnAs₂ from the Materials Project"]}}, "ground_state": {"method": "r²SCAN", "program": "our DFT code", "energy_above_hull_meV_per_atom": 4, "magnetic_order": "none"}, "notes_on_the_results": {"notes": ["Aligned by the mean electrostatic potential, HSE06's valence-band top lies 0.24 eV below r²SCAN's, and its conduction-band bottom 0.12 eV above r²SCAN's, whose gap is 1.43 eV with the supercell's settings. Unless it is said below, a deep level stays put while those edges move, so its depth changes by that edge's shift.", "The level (0/−1) is shallow: no deeper state of its hole was found by a search that began in PBEsol, and a hydrogen-like model with a calculated band mass of 0.3 free-electron masses binds it by roughly 0.028 eV.", "At a charge of −1, it has 1 P at 2.34 Å and 3 As at 2.42 Å, where Si had 1 P at 2.27 Å and 3 As at 2.36 Å.", "These energies put the crystal 4 meV per atom above its competing phases of other formulas, which is within the functional's error, so it is taken as level with them, which narrows the chemical potentials' range or fixes them.", "With the Fermi level less than 1.04 eV below the conduction-band bottom its energy is below zero, so it would form until it had pushed the Fermi level back."]}, "run_times": {"this_property": ["Our DFT code, r²SCAN single point (8 atoms, 60 k-points): 9 s on 4 vCPUs (AMD EPYC).", "Our DFT code, HSE06 single point with band energies (8 atoms, 5×5×5 k-mesh, bands at 3 k-points): 1.8 min on 16 vCPUs (AMD EPYC).", "Our DFT code, r²SCAN single point with band energies (8 atoms, 135 k-points, bands at 4 k-points): 13 s on 4 vCPUs (AMD EPYC).", "Our DFT code, r²SCAN DFPT Γ-point phonons, permittivity and Born charges with their ground state (8 atoms, 128 k-points, 9×9×9 k-mesh for the density and further k-points of its own for the field's response): 88 s on 16 vCPUs (AMD EPYC).", "pydefect, finite-size charge corrections, 5 runs: 1 to 3 s each on 4 vCPUs (Intel Xeon), summing to 12 s.", "Its runs, timed or not, include those on the perfect crystal, and any on an element, but not those behind its hull of competing phases."]}}